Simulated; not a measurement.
{"formula": "Cs3Ho2Br9", "space_group": "R-3c", "property": "orbital make-up of the electronic states", "method": {"name": "r²SCAN+rVV10, with Löwdin's projections of the states", "program": "our DFT code", "known_error": "In our tests on 61 crystals, our DFT code and VASP agreed within 0.05 eV on a centre and 1 point on a share nine times in ten, but another choice of orbitals often changes a share by 10 to 60% of itself, and typically moves a centre by 0.1 eV, or by 0.3 for an early metal's d and 0.7 for a metal's p."}, "notes": ["Our DFT code projects the states on free atoms' orbitals, made orthogonal by Löwdin's method, and our own script averages over energy, so counts and shares are approximate.", "A shell's centre is the mean energy of the middle 80% of its filled states, over all its element's atoms, and its marks are the means around their 10% and 90% points. Its count includes its share of the bonds, so a formally empty shell has one too.", "Energies are from the valence-band top, and states are counted down to −17 eV. A shell may have gaps between its marks, so its centre is a mean and needn't be a level. Weight in a distant band can pull a mark far out, and the centre too.", "The shares of the highest filled and the lowest empty state are means over any states that are degenerate with them. Those within 0.3 eV can differ, since a flatter band nearby can outweigh that state.", "The rest of the states lies in shells that aren't named, such as most elements' outer s, or in no orbital, as between the atoms. Most metals' empty p shells aren't projected on, so their neighbours' counts and shares take in part of that weight.", "The empty d shell of Cs isn't projected on, so the other atoms' shares take in part of that weight.", "The d shell of Ho is wide enough to take in part of the neighbours' states, so its weight in the filled states can be too high.", "These states are calculated without spin–orbit coupling, which would split Br 4p and Cs 5p.", "The remaining notes are on the crystal's structure and ground state.", "Ho is calculated as trivalent, with its 4f electrons held in the core, so their moment and levels are left out. Its PAW file is pslibrary's, regenerated with an added f projector that was set by agreement with VASP.", "The gap in r²SCAN+rVV10 is usually too narrow, but the 4f levels that are left out, above all Pr's and Tb's, can really lie inside a wide gap, and make the real one narrower still."], "values": {"filled_shells": {"Cs 5p": {"electrons_per_atom": 6.0, "centre_eV": -6.53, "lower_mark_eV": -6.6, "upper_mark_eV": -6.5}, "Ho 5d": {"electrons_per_atom": 1.8, "centre_eV": null, "lower_mark_eV": null, "upper_mark_eV": -0.8}, "Br 4p": {"electrons_per_atom": 5.5, "centre_eV": -1.19, "lower_mark_eV": -2.4, "upper_mark_eV": -0.3}}, "shares_within_0.3_eV_of_the_valence_band_top_percent": {"Br 4p": 98, "Ho 5d": 1, "the rest": 1}, "shares_within_0.3_eV_of_the_conduction_band_bottom_percent": {"Ho 5d": 77, "Br 4p": 15, "the rest": 8}, "shares_of_the_highest_filled_state_percent": {"Br 4p": 100}, "shares_of_the_lowest_empty_state_percent": {"Ho 5d": 75, "Br 4p": 16, "the rest": 10}}, "structure": {"cell": {"a": 13.473, "c": 19.093}, "sites": [["Cs", "18e", 0.3381, 0, 0.25], ["Ho", "12c", 0, 0, 0.1496], ["Br", "18e", 0.8411, 0, 0.25], ["Br", "36f", 0.0061, 0.1794, 0.4154]], "relaxed_in": "r²SCAN+rVV10", "starting_structure": "a measured one from the Crystallography Open Database"}, "ground_state": {"method": "r²SCAN+rVV10", "program": "our DFT code", "energy_above_hull_meV_per_atom": 0, "magnetic_order_without_4f_moments": "none"}, "notes_on_the_results": {"notes": ["Part of Ho 5d lies far down, among the s bands, which pull its lower mark down to −13.2 eV, and can pull its centre too, which comes out at −2.91 eV, so neither is given as a value.", "The highest energy at which Cs 5p holds most of the states is −6.43 eV, and the next band begins 3.25 eV above that."]}, "run_times": {"this_property": ["Our DFT code, r²SCAN+rVV10 single point with density of states (28 atoms, 3×3×3 k-mesh, 6×6×6 k-mesh for the density of states): 73 s on 16 vCPUs (AMD EPYC)."]}}